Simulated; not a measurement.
{"formula": "GeSbF5", "space_group": "P1", "property": "spin–orbit splittings at the band edges", "method": {"name": "r²SCAN with spin–orbit coupling", "program": "dft", "known_error": "In our tests on 11 semiconductors with no atom heavier than tellurium, r²SCAN's split-off energies were typically 5% under the measured ones (in Carrier and Wei, arXiv:cond-mat/0403409), while its gaps are usually too narrow, and its spin splittings have had only one test against measurement (Sakano et al., arXiv:1205.3005)."}, "notes": ["The bands, and so the gap, were made self-consistent with spin–orbit coupling, with no atom moved.", "Coordinates of k are in the reciprocal axes of the conventional cell.", "The remaining notes are on the crystal's structure and ground state.", "The gap of a halide in r²SCAN+rVV10 is typically 25 to 35% too narrow, by our tests.", "With spin–orbit coupling a gap in r²SCAN+rVV10 is usually too narrow, so it needn't be nearer the real one than the gap without."], "caution": "The crystal's structure or ground state is in some doubt; see the notes after the results.", "values": {"r²SCAN_gap_without_the_coupling_eV": 4.84, "r²SCAN_gap_with_the_coupling_eV": 4.71, "valence_top_at": "zone-boundary point k = (0, 0.5, 0)", "conduction_bottom_at": "near k = (0.21, 0.38, −0.25)", "valence_spin_splitting_meV": 0, "valence_spin_splitting_coefficient_α_eV_Å": "under 0.05", "conduction_spin_splitting_meV": 180}, "structure": {"cell": {"a": 6.023, "b": 7.17, "c": 6.193, "alpha": 108.65, "beta": 95.47, "gamma": 114.74}, "sites": [["Ge", "1a", 0, 0, 0], ["Ge", "1a", 0.4404, 0.9417, 0.5485], ["Sb", "1a", 0.1802, 0.4368, 0.7548], ["Sb", "1a", 0.7216, 0.5239, 0.2638], ["F", "1a", 0.0807, 0.7967, 0.8109], ["F", "1a", 0.0995, 0.7778, 0.3207], ["F", "1a", 0.2881, 0.2669, 0.5216], ["F", "1a", 0.3529, 0.2298, 0.067], ["F", "1a", 0.3788, 0.6653, 0.6039], ["F", "1a", 0.5446, 0.8236, 0.2991], ["F", "1a", 0.6603, 0.5635, -0.0304], ["F", "1a", 0.8514, 0.3367, 0.0856], ["F", "1a", 0.875, 0.3357, 0.5156], ["F", "1a", 0.953, 0.0806, 0.7327]], "relaxed_in": "r²SCAN+rVV10", "starting_structure": "a calculated one from the Alexandria database"}, "ground_state": {"method": "r²SCAN+rVV10", "program": "dft", "energy_above_hull_meV_per_atom": 35, "magnetic_order": "none"}, "notes_on_the_results": {"notes": ["Without the coupling, neither edge is a threefold level that lies clear of the other bands, so no split-off energy is given.", "Spins at the valence edge: the band's two branches lie within 1 meV of each other. Near the zone-boundary point k = (0, 0.5, 0) they have no splitting that is linear in k, or one with a coefficient under 0.05 eV Å. The fit gives about 0.028, which is too small to be resolved here.", "Spins at the conduction edge: the band's two branches lie 184 meV apart, with their spins roughly along [1 2 3]. The edge is a valley away from the k-points at which time reversal makes them meet, so it has no linear coefficient. Of such points the band comes nearest to the edge at the zone-boundary point k = (0, 0.5, 0), 56 meV higher, near which its branches part by 2αk, with α of 0.38 eV Å roughly along [3 0 −2], 0.21 roughly along [2 0 3], and 0.13 at right angles to both.", "The remaining notes are on the crystal's structure and ground state.", "The crystal's relaxation moved far from the starting structure."]}, "run_times": {"this_property": ["r²SCAN single point (14 atoms, 48 k-points): 16 s on 4 vCPUs (AMD EPYC).", "r²SCAN single point (14 atoms, 180 k-points): 15 s on 16 vCPUs (AMD EPYC).", "r²SCAN single point with band energies (14 atoms, 48 k-points, bands at 198 k-points): 18 s on 16 vCPUs (AMD EPYC).", "r²SCAN single point with band energies, 2 runs (14 atoms, 48 k-points): 19 s (bands at 30 k-points) and 21 s (bands at 37 k-points) on 4 vCPUs (AMD EPYC).", "r²SCAN+SOC single point with band energies (14 atoms, 48 k-points, with a search for the band edges over many further k-points): 44 s on 16 vCPUs (AMD EPYC).", "Together these used 24 vCPU-minutes."]}}